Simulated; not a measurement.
{"material": "amorphous SiO₂/largely crystalline HfO₂ with an oxide layer of 50% In and 50% La, at 10.9×10¹⁴ cations/cm²", "family": "thinner and thicker dipole layers between amorphous silica and largely crystalline hafnia", "design": {"dopant": "In", "codopant": "La", "share": 50, "cations": 12}, "added_cations_1e14_per_cm2": {"In": 5.44, "La": 5.44}, "method": "Learned potentials made this structure. NEP89 quenched the two films, and PET-MAD relaxed them, and then, with every mass set to 25 u, melted the middle of the stack at 5000 K, held it at 3200 K for 4.5 ps, cooled it to 1400 K in 9 ps and then to 100 K, and relaxed it. r²SCAN at 500 eV (PAW, Γ point, dipole correction) then relaxed it for up to 12 steps, towards 0.12 eV/Å. Atoms tagged 0 stayed where the potentials put them, and those tagged 2 moved as one body. The undoped stacks' and crystalline oxides' values were calculated beforehand in the DFT code, with the same PAW files. A threshold shift is the vacuum step of a blank, which is the same stack with a layer of HfO₂, less this stack's. The blank's layer has as many cations as this one. What HSE06 adds to the blank is taken from a blank with eight. No cell was tested for whether bonds still join the silica to the hafnia.", "check_against_measurements": "At this dose the method failed its check. With La, Al and Y, mean shifts from the blank were 0.37 V off, where predicting no shift gives 0.29, though the three came out in the measured order. From the stack with no layer, which wasn't the check's zero, they were 0.20 V off. The measured values were interpolated or scaled from other doses, and the other elements and quantities are unchecked at this one. No measured shift was compared for In. Measured with La alone, in other stacks: −55 mV for each 10¹⁴/cm² (Suarez-Segovia et al., IEEE Electron Device Letters), and −0.35 V from a cap of unknown dose (Sato et al., VLSI Symposium 2008).", "limits": "There is no silicon channel, gate metal or fixed charge, and the layer was put at the interface by hand. The potentials have no explicit long-range electrostatics. PET-MAD's energies favour large dipoles more than r²SCAN's do, so it probably exaggerates differences between layers. The slab's free faces can set its gap. The melt's height is fixed by an assumed volume for each oxide, which the added thickness mostly repeats.", "note": "This is one small glass. Its step scatters from glass to glass by 0.6 to 1.2 V, depending on the layer, so only the mean of many is a prediction. A state's shares are as the DFT code divides it among the atoms, and another division would give other shares.", "zero_of_the_shifts": "The blank only adds HfO₂ to HfO₂, which should shift nothing, yet its vacuum step lies 0.41 ± 0.05 V from that of the stack with no layer, for an unknown cause. So the zero of these shifts is unsure by about that much, and those from the blank were mostly more negative than the measured ones.", "threshold_shift_of_all_cells_V": {"mean": -0.712, "standard_error": 0.066, "cells": 126, "mean_from_the_stack_with_no_layer": -0.309}, "r2SCAN": {"vacuum_step_hafnia_less_silica_eV": -1.859, "slab_gap_eV": 3.27, "highest_filled_state_shares": {"Si": 0.0, "O": 0.93, "Hf": 0.02, "La": 0.04, "In": 0.01}, "lowest_empty_state_shares": {"Si": 0.02, "O": 0.57, "Hf": 0.06, "La": 0.03, "In": 0.32}, "threshold_shift_V": 0.431, "largest_force_left_eV_per_angstrom": 0.078, "dopants": {"In": {"effective_coordination_number": 4.67, "oxygen_bond_angstrom": 2.12, "share_of_its_oxygens_on_Si": 0.39, "share_of_its_oxygens_on_Hf": 0.43}, "La": {"effective_coordination_number": 5.85, "oxygen_bond_angstrom": 2.438, "share_of_its_oxygens_on_Si": 0.38, "share_of_its_oxygens_on_Hf": 0.46}}, "Si_O_Si_bridges": 41, "oxygens_on_one_Si": 14, "O_O_bonds": 0}, "structure_from_the_learned_potentials": {"cell_angstrom": [10.5, 10.5, 31.0], "elements": "Si Si O O O Si O Si Si O O Si O O Si O O O O O O Si O O Si Si Si Si O O O Si O O O O Si O Si O O O O O Si O O O Si O O Si O Si O O Si O O O Si O Si O O O O O Si O Si O O O O Hf O Hf O Hf O O Hf O Hf Hf O O Hf O O O Hf O Hf O Hf O O O Hf O Hf O Hf Hf O Hf O O O O O O O O O O O O Hf O O O O Hf Hf O O Hf O O O Hf Hf Hf O Hf O O Hf O O O La In La La O La O In O In La O La O In O O O O In O O In O O O O O O O", "tags": "011011000100011110110110101111011001110111111100100100111010000011000100212111112222122221121212211111221112212111212121221212121222212221112211111111111111111111111111111111", "positions_angstrom": [[5.265, 9.789, 6.409], [7.534, 5.774, 9.46], [0.848, 4.181, 14.023], [4.364, 3.748, 6.814], [8.599, 5.273, 10.576], [1.507, 5.026, 12.803], [2.082, 4.79, 7.465], [4.171, 7.804, 8.423], [0.012, 1.104, 7.136], [4.344, 10.247, 12.133], [4.382, 6.175, 8.142], [0.307, 8.926, 6.144], [2.952, 1.602, 7.619], [8.08, 1.894, 13.029], [8.365, 9.424, 11.012], [7.739, 5.935, 16.709], [5.415, 7.894, 12.415], [5.263, 8.869, 7.787], [9.646, 2.903, 11.066], [8.766, 9.18, 12.569], [6.665, 4.502, 8.935], [4.996, 9.257, 13.256], [1.789, 2.932, 9.363], [0.81, 10.486, 6.248], [8.39, 1.942, 11.394], [8.231, 9.89, 6.381], [0.168, 4.022, 15.502], [5.745, 7.993, 10.841], [2.97, 4.468, 12.477], [1.685, 10.072, 12.201], [0.596, 0.721, 8.634], [8.317, 5.821, 15.118], [0.304, 9.856, 20.009], [3.448, 6.298, 5.773], [4.139, 8.991, 5.483], [6.78, 9.236, 10.675], [2.929, 0.377, 11.634], [7.072, 2.608, 10.754], [2.056, 1.378, 8.952], [3.871, 8.715, 14.288], [9.208, 8.421, 9.993], [1.802, 6.561, 13.185], [6.513, 6.704, 10.269], [4.97, 2.999, 13.376], [9.955, 4.398, 10.518], [3.023, 1.971, 11.986], [1.498, 8.148, 5.354], [10.365, 4.466, 8.941], [0.867, 0.911, 15.448], [6.758, 9.815, 5.723], [2.825, 8.132, 7.564], [5.969, 3.339, 9.838], [8.307, 6.558, 8.234], [2.994, 7.885, 5.956], [4.334, 8.069, 10.004], [2.852, 0.452, 9.988], [3.969, 3.261, 12.136], [8.932, 0.849, 6.773], [0.291, 2.414, 15.869], [9.318, 9.075, 5.455], [3.603, 5.219, 7.034], [0.397, 2.699, 7.026], [4.455, 2.186, 7.421], [5.073, 0.924, 6.584], [4.805, 3.807, 10.849], [0.549, 5.047, 11.497], [5.297, 2.321, 8.82], [10.45, 8.149, 7.563], [1.056, 3.74, 8.134], [5.585, 4.924, 18.256], [9.045, 8.014, 8.392], [8.076, 9.159, 7.814], [2.059, 5.733, 25.587], [7.105, 7.338, 20.129], [9.054, 5.733, 25.583], [2.064, 8.533, 20.195], [7.441, 4.329, 20.105], [3.601, 5.878, 21.57], [4.031, 7.362, 20.303], [7.287, 0.751, 21.564], [9.048, 2.923, 25.643], [2.053, 0.482, 25.593], [0.305, 1.774, 25.221], [0.309, 0.521, 23.637], [9.322, 3.421, 20.103], [9.061, 9.612, 24.123], [9.059, 0.484, 25.595], [0.305, 3.247, 23.835], [3.806, 7.022, 25.219], [3.622, 9.952, 19.928], [9.032, 7.075, 21.765], [5.556, 8.172, 25.646], [7.453, 5.802, 21.497], [5.552, 0.482, 25.579], [2.096, 3.16, 19.906], [7.314, 0.515, 23.637], [2.057, 4.36, 24.116], [7.32, 10.319, 19.768], [2.009, 4.603, 21.994], [2.037, 1.862, 21.637], [5.419, 3.499, 19.971], [5.568, 9.9, 21.953], [9.052, 4.358, 24.117], [7.292, 5.769, 23.637], [0.305, 5.979, 21.5], [3.777, 0.766, 21.462], [0.358, 1.985, 19.765], [5.549, 4.362, 24.12], [2.059, 2.925, 25.644], [0.152, 7.313, 19.901], [2.056, 8.175, 25.645], [1.964, 7.15, 21.707], [2.04, 9.872, 21.978], [5.789, 2.054, 21.505], [7.311, 8.493, 23.834], [8.911, 2.998, 18.208], [5.552, 5.73, 25.598], [9.009, 9.842, 21.941], [3.794, 0.513, 23.632], [9.142, 4.584, 21.957], [5.557, 9.604, 24.116], [5.549, 2.923, 25.644], [4.364, 7.16, 16.579], [3.807, 8.489, 23.826], [4.678, 0.69, 16.791], [3.801, 1.773, 25.213], [6.35, 0.413, 17.697], [3.803, 3.237, 23.818], [6.289, 2.231, 18.629], [7.306, 7.022, 25.221], [0.309, 8.493, 23.824], [0.311, 5.77, 23.632], [7.299, 3.243, 23.824], [0.356, 0.707, 21.503], [0.309, 7.026, 25.215], [2.058, 9.611, 24.118], [3.811, 5.766, 23.635], [9.027, 8.528, 20.245], [3.877, 2.145, 19.977], [6.317, 2.94, 15.789], [7.302, 1.776, 25.215], [9.061, 8.172, 25.647], [5.523, 4.959, 21.826], [7.836, 0.392, 16.408], [0.538, 8.576, 13.396], [6.13, 6.915, 17.624], [10.49, 7.392, 17.099], [3.886, 2.631, 15.678], [0.44, 4.62, 19.936], [2.978, 5.531, 17.697], [7.169, 5.489, 14.041], [5.511, 8.803, 20.131], [8.681, 0.503, 10.754], [7.23, 3.833, 17.368], [9.693, 0.65, 18.04], [5.763, 8.941, 18.04], [3.241, 9.363, 16.63], [2.507, 3.269, 17.974], [3.294, 6.751, 14.694], [10.214, 0.128, 14.58], [0.963, 0.036, 16.85], [6.183, 9.974, 14.054], [0.669, 5.09, 16.595], [8.116, 0.04, 14.251], [1.599, 7.954, 15.529], [8.967, 1.872, 21.388], [6.912, 3.462, 13.906], [9.321, 7.048, 14.925], [2.373, 0.948, 14.936], [2.124, 7.936, 18.284], [3.609, 4.662, 19.976], [3.426, 4.867, 15.494], [9.051, 4.306, 15.264], [9.028, 8.787, 18.244]]}, "structure_after_r2SCAN": {"cell_angstrom": [10.5, 10.5, 31.0], "elements": "Si Si O O O Si O Si Si O O Si O O Si O O O O O O Si O O Si Si Si Si O O O Si O O O O Si O Si O O O O O Si O O O Si O O Si O Si O O Si O O O Si O Si O O O O O Si O Si O O O O Hf O Hf O Hf O O Hf O Hf Hf O O Hf O O O Hf O Hf O Hf O O O Hf O Hf O Hf Hf O Hf O O O O O O O O O O O O Hf O O O O Hf Hf O O Hf O O O Hf Hf Hf O Hf O O Hf O O O La In La La O La O In O In La O La O In O O O O In O O In O O O O O O O", "tags": "011011000100011110110110101111011001110111111100100100111010000011000100212111112222122221121212211111221112212111212121221212121222212221112211111111111111111111111111111111", "positions_angstrom": [[5.265, 9.789, 6.409], [7.518, 5.786, 9.456], [0.818, 4.268, 13.982], [4.364, 3.748, 6.814], [8.584, 5.296, 10.576], [1.486, 5.091, 12.756], [2.082, 4.79, 7.465], [4.171, 7.804, 8.423], [0.012, 1.104, 7.136], [4.376, 10.342, 12.107], [4.382, 6.175, 8.142], [0.307, 8.926, 6.144], [2.952, 1.602, 7.619], [8.061, 1.943, 12.996], [8.324, 9.468, 10.96], [7.682, 6.076, 16.592], [5.383, 7.94, 12.399], [5.263, 8.869, 7.787], [9.613, 2.918, 11.03], [8.718, 9.254, 12.518], [6.665, 4.502, 8.935], [4.984, 9.321, 13.223], [1.788, 2.93, 9.361], [0.81, 10.486, 6.248], [8.348, 1.975, 11.364], [8.231, 9.89, 6.381], [0.106, 4.122, 15.442], [5.724, 8.007, 10.825], [2.948, 4.523, 12.453], [1.705, 10.111, 12.176], [0.596, 0.721, 8.634], [8.271, 5.935, 15.008], [0.221, 10.004, 19.908], [3.448, 6.298, 5.773], [4.139, 8.991, 5.483], [6.747, 9.251, 10.625], [2.941, 0.427, 11.611], [7.01, 2.668, 10.795], [2.056, 1.378, 8.952], [3.818, 8.827, 14.228], [9.197, 8.448, 9.986], [1.773, 6.638, 13.09], [6.49, 6.712, 10.262], [4.962, 3.054, 13.28], [9.931, 4.411, 10.5], [2.986, 2.029, 11.934], [1.498, 8.148, 5.354], [10.365, 4.466, 8.941], [0.822, 1.021, 15.344], [6.758, 9.815, 5.723], [2.825, 8.132, 7.564], [5.935, 3.368, 9.826], [8.307, 6.558, 8.234], [2.994, 7.885, 5.956], [4.307, 8.074, 10.003], [2.872, 0.456, 9.97], [3.932, 3.32, 12.068], [8.932, 0.849, 6.773], [0.222, 2.509, 15.797], [9.318, 9.075, 5.455], [3.603, 5.219, 7.034], [0.397, 2.699, 7.026], [4.455, 2.186, 7.421], [5.073, 0.924, 6.584], [4.736, 3.875, 10.771], [0.531, 5.067, 11.459], [5.297, 2.321, 8.82], [10.45, 8.149, 7.563], [1.056, 3.74, 8.134], [5.511, 5.077, 18.149], [9.045, 8.014, 8.392], [8.076, 9.159, 7.814], [1.968, 5.898, 25.481], [7.02, 7.493, 20.03], [8.963, 5.898, 25.478], [1.983, 8.679, 20.106], [7.368, 4.495, 19.989], [3.515, 6.024, 21.466], [3.964, 7.548, 20.268], [7.205, 0.909, 21.461], [8.956, 3.088, 25.537], [1.962, 0.647, 25.487], [0.214, 1.939, 25.115], [0.218, 0.686, 23.532], [9.244, 3.567, 20.0], [8.97, 9.776, 24.018], [8.968, 0.649, 25.489], [0.214, 3.412, 23.729], [3.715, 7.187, 25.114], [3.533, 10.114, 19.818], [8.945, 7.222, 21.666], [5.465, 8.337, 25.541], [7.367, 5.957, 21.387], [5.461, 0.647, 25.474], [2.018, 3.294, 19.788], [7.223, 0.68, 23.531], [1.966, 4.525, 24.01], [7.229, 10.477, 19.667], [1.924, 4.758, 21.905], [1.952, 2.001, 21.526], [5.341, 3.66, 19.856], [5.484, 10.051, 21.853], [8.961, 4.523, 24.012], [7.201, 5.934, 23.532], [0.216, 6.12, 21.392], [3.695, 0.916, 21.356], [0.271, 2.131, 19.669], [5.458, 4.527, 24.014], [1.968, 3.089, 25.538], [0.064, 7.457, 19.804], [1.965, 8.34, 25.54], [1.871, 7.29, 21.599], [1.954, 10.02, 21.878], [5.73, 2.222, 21.406], [7.22, 8.658, 23.729], [8.837, 3.14, 18.112], [5.46, 5.895, 25.492], [8.922, 9.993, 21.841], [3.703, 0.678, 23.526], [9.054, 4.733, 21.85], [5.466, 9.769, 24.01], [5.458, 3.088, 25.538], [4.303, 7.28, 16.479], [3.716, 8.654, 23.721], [4.611, 0.835, 16.703], [3.71, 1.938, 25.108], [6.281, 0.561, 17.586], [3.712, 3.402, 23.713], [6.202, 2.382, 18.532], [7.214, 7.187, 25.116], [0.218, 8.658, 23.719], [0.22, 5.935, 23.527], [7.208, 3.408, 23.719], [0.268, 0.859, 21.395], [0.218, 7.191, 25.11], [1.967, 9.775, 24.012], [3.72, 5.931, 23.53], [8.95, 8.674, 20.145], [3.807, 2.305, 19.9], [6.277, 3.072, 15.68], [7.211, 1.941, 25.11], [8.97, 8.337, 25.541], [5.436, 5.114, 21.72], [7.786, 0.544, 16.326], [0.475, 8.633, 13.301], [6.07, 7.058, 17.502], [10.42, 7.518, 17.01], [3.841, 2.753, 15.544], [0.366, 4.76, 19.836], [2.906, 5.663, 17.583], [7.141, 5.599, 13.916], [5.44, 8.971, 20.007], [8.609, 0.55, 10.678], [7.159, 3.97, 17.265], [9.649, 0.801, 17.921], [5.691, 9.091, 17.917], [3.186, 9.489, 16.552], [2.445, 3.377, 17.876], [3.253, 6.861, 14.59], [10.188, 0.223, 14.475], [0.916, 0.143, 16.748], [6.182, 9.977, 14.05], [0.589, 5.195, 16.536], [8.087, 0.121, 14.196], [1.545, 8.033, 15.445], [8.883, 2.022, 21.29], [6.896, 3.564, 13.792], [9.284, 7.157, 14.82], [2.322, 1.078, 14.827], [2.064, 8.062, 18.207], [3.51, 4.824, 19.86], [3.367, 4.987, 15.408], [8.998, 4.415, 15.171], [8.943, 8.924, 18.15]]}, "run_times": ["melt and quench of 2 cells with the learned potential PET-MAD, 64 runs (174 atoms): 2,218 to 4,965 s each on 4 vCPUs (AMD EPYC, Intel Xeon).", "r²SCAN relaxation, 128 runs (174 atoms): 149 to 1,180 s each on 16 vCPUs (AMD EPYC, Intel Xeon).", "HSE06 single point, 4 runs (174 atoms): 470 to 795 s each on 16 vCPUs (AMD EPYC, Intel Xeon)."]}